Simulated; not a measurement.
{"series": "Pairs of H in oxygen vacancies in amorphous In–Ga oxide (In:Ga = 2:1)", "what_changes": "the site, named by the metals about the O that was taken out", "about": "These values are gathered from the members' own records, and the series may have further members that aren't given here. A pair of members is compared in the methods that have both. The methods disagree on it if two put it in opposite orders, each by more than any stated margin, and it's otherwise too close to tell if one is within that margin. Signs are counted likewise. A percentage is null where the mean size is within the margin. Agreement between methods doesn't show that they're right.", "quantities": [{"quantity": "the level (+2/0) from the conduction edge, in eV", "methods_and_checks": ["Plane-wave PAW DFT, in periodic amorphous cells of about 72 metal atoms that a learned potential quenched and r²SCAN relaxed. r²SCAN found the structures, and the hybrids are single points there. DD-PBE0 has 1/ε∞ of exact exchange, and HISS is a double range-separated hybrid. \"HSE06, relaxed\" is no single point, but has each structure converged again in HSE06. At each charge DFT relaxed starting structures about the site, and for a full shell that stayed there a learned potential proposed more. The lowest form at the site was taken, which needn't be the lowest in the cell. Where hops were searched, it then settled, step by step, into any lower minimum that it reaches with its electrons kept, either over less than 0.2 eV or, if that minimum is no hop away, by a way no higher than its lowest hop. Values are for the settled form unless they say otherwise. At charge 0 only forms with both H on metals were searched, and others may lie lower. At +2, which was searched less widely, the pair is H₂, or one H on metal with a hydroxyl near it. A formation energy has the Fermi level at the conduction edge, counts O from ½O₂ and H from ½H₂ at rest, and has Kumagai and Oba's correction for a charge's images. A level (q/q′) is the Fermi level at which those charges tie. Levels are counted from the same method's conduction edge in the perfect cell, with its atoms at rest, so a negative one is in the gap and a positive one in the band. A site that has no such form, as one that traps nothing, has no value. From each method's conduction edge, 29 levels lay on average 0.57 eV higher in r²SCAN than in the RPA with G₀W₀'s edge, and 0.40 higher in HSE06 (19 and 14% of G₀W₀'s gap). DD-PBE0's and HISS's differed from the RPA's by 2 and 5% of it (root mean squares), though their gaps are 17% wider. In a larger sample r²SCAN's offset from the RPA was about 60% greater in Ga₂O₃ than in In-rich films, and HSE06's 35% (from seven and eight levels), so both probably understate a fall in levels with Ga. Shallow forms may ionise in a larger cell, and are commonest in films with little Ga. We found no measured thermodynamic level or formation energy of this defect in an amorphous film, so those and their trends with composition are unchecked. HSE06's gap of amorphous InGaZnO₄ is 21% under measured ones, and DD-PBE0's and HISS's are 8 to 9% over."], "members": [{"member": "cell 1, site 134 (In3Ga)", "r²SCAN": 1.27, "HSE06": 1.17, "DD-PBE0": 0.83, "HISS": 0.83, "HSE06, relaxed": 1.08}, {"member": "cell 2, site 149 (In4)", "r²SCAN": 1.17, "HSE06": 1.06, "DD-PBE0": 0.72, "HISS": 0.7, "HSE06, relaxed": 1.0}, {"member": "cell 3, site 81 (In2Ga2)", "r²SCAN": 1.02, "HSE06": 0.95, "DD-PBE0": 0.61, "HISS": 0.52, "HSE06, relaxed": 0.91}, {"member": "cell 4, site 80 (In2Ga)", "r²SCAN": 0.67, "HSE06": 0.51, "DD-PBE0": 0.17, "HISS": 0.12}, {"member": "cell 5, site 160 (InGa2)", "r²SCAN": 1.08, "HSE06": 0.88, "DD-PBE0": 0.53, "HISS": 0.4, "HSE06, relaxed": 0.86}, {"member": "cell 6, site 78 (In4)", "r²SCAN": 1.04, "HSE06": 0.88, "DD-PBE0": 0.54, "HISS": 0.47, "HSE06, relaxed": 0.84}, {"member": "cell 7, site 164 (InGa2)", "r²SCAN": 0.86, "HSE06": 0.68, "HISS": 0.26, "HSE06, relaxed": 0.65}, {"member": "cell 8, site 99 (In2Ga2)", "r²SCAN": 0.91, "HSE06": 0.82, "DD-PBE0": 0.48, "HISS": 0.42, "HSE06, relaxed": 0.78}]}, {"quantity": "the level (+2/0) from the conduction edge once each charge has made the most downhill of its lowest few hops, if any, in eV"}, {"quantity": "the formation energy at charge +2, in eV"}, {"quantity": "the formation energy at charge 0, in eV"}, {"quantity": "the barrier of the lowest hop found at charge 0 (H moves among the metals), in eV"}, {"quantity": "the energy of filling the same site's vacancy from H₂, from charge 0 to 0, for each H and with electrons at the conduction edge, in eV"}, {"quantity": "the energy of filling the same site's vacancy from H₂, from charge +2 to 0, for each H and with electrons at the conduction edge, in eV"}, {"quantity": "the barrier of the lowest hop found at charge 0 (from two H on metals to one H on metal and a hydroxyl), in eV"}, {"quantity": "the barrier of the lowest hop found at charge 0 (from two H on metals to H₂), in eV"}]}